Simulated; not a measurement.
{"formula": "La6Ga11NbO28", "space_group": "C2", "property": "refractive index and optical absorption", "method": {"name": "r²SCAN by independent particles, moved to HSE06's gap, without excitons, local fields, phonons or spin–orbit coupling", "program": "dft", "known_error": "In our tests on 54 crystals with direct gaps over 1.2 eV, it missed the refractive index measured below the gap by 3% on average, while Abbe numbers were about a quarter too high, and absorption near the edge was often only half the measured."}, "notes": ["r²SCAN misplaces the f levels of La, so the transitions from or to them are unreliable.", "The onsets share the error of HSE06's gap. In our tests on 35 oxides of early transition metals to which it gave over 4 eV, HSE06's gap was always wider than the measured one, mostly an edge of absorption, by 1.0 eV on average.", "The remaining notes are on the crystal's structure and ground state.", "In a wide-gap oxide of Ti, V, Nb, Ta, Mo or W, the gap in r²SCAN is typically 0 to 15% below the measured edge of absorption, by our tests."], "caution": "The crystal's structure or ground state is in some doubt; see the notes after the results.", "structure": {"cell": {"a": 17.583, "b": 8.239, "c": 10.249, "beta": 125.61}, "sites": [["La", "2a", 0, 0, 0], ["La", "2b", 0, 0.9855, 0.5], ["La", "4c", 0.21, 0.6293, 0.2093], ["La", "4c", 0.2141, 0.6296, 0.7145], ["Ga", "2a", 0, 0.4182, 0], ["Ga", "4c", 0.0039, 0.6563, 0.2448], ["Ga", "4c", 0.1187, 0.2954, 0.363], ["Ga", "4c", 0.1218, 0.3008, 0.8783], ["Ga", "4c", 0.1642, 0.9199, 0.8986], ["Ga", "4c", 0.1688, 0.9156, 0.4028], ["Nb", "2b", 0, 0.4164, 0.5], ["O", "4c", 0.0364, 0.2376, 0.9149], ["O", "4c", 0.0414, 0.2368, 0.4256], ["O", "4c", 0.0687, 0.57, 0.453], ["O", "4c", 0.0695, 0.8009, 0.7272], ["O", "4c", 0.073, 0.5612, 0.9512], ["O", "4c", 0.0771, 0.8004, 0.2244], ["O", "4c", 0.1073, 0.4557, 0.2303], ["O", "4c", 0.1103, 0.445, 0.7265], ["O", "4c", 0.1541, 0.1193, 0.8079], ["O", "4c", 0.1553, 0.1136, 0.3063], ["O", "4c", 0.1655, 0.9141, 0.5755], ["O", "4c", 0.1683, 0.9206, 0.0785], ["O", "4c", 0.2254, 0.3363, 0.5719], ["O", "4c", 0.2311, 0.3375, 0.0806]], "relaxed_in": "r²SCAN", "starting_structure": "a calculated one from the Materials Project"}, "values": {"refractive_index_at_long_wavelengths": 1.92, "electronic_permittivity": 3.68, "refractive_index_at_589_nm": 1.95, "refractive_index_at_589_nm_by_polarisation": {"perpendicular to the bc plane": 1.94, "along b": 1.94, "along c": 1.97}, "birefringence_at_long_wavelengths": 0.027, "birefringence_at_589_nm": 0.029, "abbe_number": 40, "onset_of_direct_absorption_at_1_per_μm_eV": 5.09, "onset_above_band_gap_eV": 0.05, "onset_of_direct_absorption_at_10_per_μm_eV": 5.26, "direct_absorption_at_589_nm_per_μm": 0, "efficiency_of_an_ideal_solar_cell_0.5_μm_thick_by_direct_absorption_percent": 0.0}, "ground_state": {"method": "r²SCAN", "program": "dft", "energy_above_hull_meV_per_atom": 6, "magnetic_order": "none"}, "notes_on_the_results": {"notes": ["Every transition is moved up by 1.10 eV, which makes the least direct gap 5.06 eV, as in HSE06. The band gap in HSE06 is 5.03 eV, and without phonons nothing is absorbed between the two. The calculated cell is nearly 2 copies of a smaller one, whose bands it folds together, so the least direct gap here may be an indirect gap of that smaller cell.", "The transition across r²SCAN's least direct gap, at Γ in this cell's folded zone, is weak: its Kane energy 2|p|²/m is 0.18 eV, as a mean over polarisations. The first transition at that point whose mean Kane energy is 1 eV or more lies 0.74 eV higher.", "The polarisations' onsets lie close together: their spread, from where one reaches 1 per μm to where all do, is 0.05 eV.", "Up to 12 eV, the mean ε₂, smoothed by 0.1 eV, has peaks of 0.89 at 5.4 eV and 4.3 at 8.6 eV.", "The remaining notes are on the crystal's structure and ground state.", "The crystal's relaxation began in space group P1 with 46 atoms in the primitive cell, and ended within 0.03 Å of the higher symmetry of space group C2.", "Learned potentials relaxed some other structures of this formula and put them higher, and DFT didn't calculate them, so one may still be lower."]}, "run_times": {"this_property": ["HSE06 single point with band energies (46 atoms, 12 k-points, bands at 7 k-points): 69 s on 32 vCPUs (AMD EPYC).", "r²SCAN single point with independent-particle optics (46 atoms, 36 k-points, 404 bands, k·p interpolation between the k-points): 2.6 min on 16 vCPUs (AMD EPYC).", "r²SCAN single point with independent-particle optics (46 atoms, 36 k-points, 1 k-point for the optics, 154 empty bands): 84 s on 16 vCPUs (AMD EPYC).", "Together these used 1.7 vCPU-hours."]}}